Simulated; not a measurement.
{"formula": "Li2CaTa2O7", "space_group": "Cmcm", "property": "refractive index and optical absorption", "method": {"name": "r²SCAN by independent particles, moved to HSE06's gap, without excitons, local fields, phonons or spin–orbit coupling", "program": "dft", "known_error": "In our tests on 54 crystals with direct gaps over 1.2 eV, it missed the refractive index measured below the gap by 3% on average, while Abbe numbers were about a quarter too high, and absorption near the edge was often only half the measured."}, "notes": ["The onsets share the error of HSE06's gap. In our tests on 35 oxides of early transition metals to which it gave over 4 eV, HSE06's gap was always wider than the measured one, mostly an edge of absorption, by 1.0 eV on average.", "Coordinates of k are in the reciprocal axes of the conventional cell.", "The remaining notes are on the crystal's structure and ground state.", "A real form can lie above another if it is made at high pressure or temperature. DFT can also misrank two forms, as r²SCAN puts rutile above anatase, and hcp Co above bcc.", "In a wide-gap oxide of Ti, V, Nb, Ta, Mo or W, the gap in r²SCAN is typically 0 to 15% below the measured edge of absorption, by our tests."], "caution": "The crystal's structure or ground state is in some doubt; see the notes after the results.", "values": {"refractive_index_at_long_wavelengths": 2.0, "electronic_permittivity": 3.99, "refractive_index_at_589_nm": 2.04, "refractive_index_at_589_nm_by_polarisation": {"along a": 2.06, "along b": 2.03, "along c": 2.03}, "birefringence_at_long_wavelengths": 0.04, "birefringence_at_589_nm": 0.038, "abbe_number": 32, "onset_of_direct_absorption_at_1_per_μm_eV": 4.52, "onset_above_band_gap_eV": 0.38, "onset_of_direct_absorption_at_10_per_μm_eV": 5.29, "direct_absorption_at_589_nm_per_μm": 0, "efficiency_of_an_ideal_solar_cell_0.5_μm_thick_by_direct_absorption_percent": 0.0}, "structure": {"cell": {"a": 18.077, "b": 5.511, "c": 5.529}, "sites": [["Li", "8e", 0.237, 0, 0], ["Ca", "4c", 0, 0.2499, 0.25], ["Ta", "8g", 0.1127, 0.7461, 0.25], ["O", "4c", 0, 0.8312, 0.25], ["O", "8e", 0.1198, 0, 0], ["O", "8e", 0.4158, 0, 0], ["O", "8g", 0.2147, 0.6961, 0.25]], "relaxed_in": "r²SCAN", "starting_structure": "a calculated one from the Materials Project"}, "ground_state": {"method": "r²SCAN", "program": "dft", "energy_above_hull_meV_per_atom": 6, "magnetic_order": "none"}, "notes_on_the_results": {"notes": ["Every transition is moved up by 1.01 eV, which makes the least direct gap 4.15 eV, as in HSE06. That is also its band gap, to within 0.02 eV.", "The transition across r²SCAN's least direct gap, at the zone-boundary point k = (1, 0, 0), is weak: its Kane energy 2|p|²/m is 0.10 eV, as a mean over polarisations (0.00 along a, 0.00 along b and 0.31 along c). That is summed over the 2 transitions within about 0.03 eV of the lowest. The first transition at that point whose mean Kane energy is 1 eV or more lies 0.93 eV higher.", "Direct absorption that is under 1 per μm, but can still matter in a thick piece, begins at the least direct gap of 4.15 eV.", "Some polarisation reaches 1 per μm at 4.28 eV, and at 5.60 eV all of them do, a spread of 1.32 eV. By axis, it is first reached at 5.60 eV along a, 4.53 eV along b and 4.28 eV along c.", "Up to 11 eV, the mean ε₂, smoothed, has a peak of 6.1 at 7.7 eV.", "The remaining notes are on the crystal's structure and ground state.", "The crystal lies 6 meV per atom above another structure of this formula, one from the Materials Project in space group Pnma."]}, "run_times": {"this_property": ["HSE06 single point with band energies (24 atoms, 36 k-points, bands at 5 k-points): 45 s on 16 vCPUs (AMD EPYC).", "r²SCAN single point with independent-particle optics, 2 runs (24 atoms, 75 k-points): 25 s (1 k-point for the optics, 66 empty bands) and 7.8 min (94 empty bands) on 4 vCPUs (AMD EPYC).", "Together these used 45 vCPU-minutes."]}}